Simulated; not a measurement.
{"formula": "K2NaAlP2", "space_group": "Ibam", "property": "relaxed structure and formation energy", "method": {"name": "r²SCAN+rVV10", "program": "dft", "known_error": "On compounds with a large volume per atom in our tests, it missed measured formation enthalpies by 0.06 eV per atom and volumes by 1.7% on average. Its competing phases and elements may have used any of our builds. Put on one zero, their energies agreed within 0.13 meV per atom in nine of ten, but about one magnetic run in fifty ended in another state."}, "notes": ["A learned potential took the relaxation's first steps, and DFT finished it. No distortion of lower symmetry was looked for, except any that an order of spins or orbitals brings, so the crystal may be unstable against one.", "The hull is built from a list of measured and predicted phases of these elements, in the same method. Most of those were relaxed by a learned potential and then loosely by DFT, which in a few left the potential's cell as it was.", "The formation energy is relative to bcc K, bcc Na, fcc Al and black P (measured enthalpies usually start from red P or else from white P, which lies higher).", "Our list of phases has no other structure of this formula, so none was compared.", "The gap in r²SCAN+rVV10 is typically 20 to 30% too narrow, by our tests."], "structure": {"cell": {"a": 6.558, "b": 14.485, "c": 6.253}, "sites": [["K", "8j", 0.2361, 0.1764, 0], ["Na", "4a", 0, 0, 0.25], ["Al", "4b", 0.5, 0, 0.25], ["P", "8j", 0.1989, 0.4079, 0]], "relaxed_in": "r²SCAN+rVV10", "before_relaxation": {"source": "a calculated one from the Materials Project", "space_group": "Ibam", "cell": {"a": 6.616, "b": 14.574, "c": 6.27}, "sites": [["K", "8j", 0.242, 0.1764, 0], ["Na", "4a", 0, 0, 0.25], ["Al", "4b", 0.5, 0, 0.25], ["P", "8j", 0.1979, 0.4093, 0]]}}, "values": {"formation_energy_eV_per_atom": -0.707, "energy_above_hull_meV_per_atom": 0, "cohesive_energy_eV_per_atom": 3.01, "band_gap_eV": 2.13, "gap_is_direct": false, "least_direct_gap_eV": 2.43, "density_g_per_cm3": 2.13, "volume_Å3_per_atom": 24.75, "magnetic_order": "none", "dimensions_of_bonding": 3, "is_polar": false, "nearest_neighbours_Å": {"Al–P": 2.43, "Na–P": 2.85, "K–P": 3.27}, "neighbours": {"K": "5 P at 3.27 to 3.73 Å, 2 Na at 3.37 Å and 2 Al at 3.46 Å [1 more P at 3.91 Å]", "Na": "4 P at 2.85 Å [NaP₄ tetrahedron, angles 92 to 124°]", "Al": "4 P at 2.43 Å [AlP₄ tetrahedron, angles 100 to 115°]", "P": "2 Al at 2.43 Å (80° apart), 2 Na at 2.85 Å and 5 K at 3.27 to 3.73 Å"}, "shortest_distances_of_other_pairs_Å": {"Na–Na": 3.13, "Al–Al": 3.13, "Na–Al": 3.28, "K–K": 3.79}, "lowest_mixture_of_other_formulas": [{"formula": "K3Al2P3", "space_group": "P2_1/m", "share_of_atoms": 0.444, "formation_energy_eV_per_atom": -0.734, "structure_is_by_analogy": true}, {"formula": "K3AlP2", "space_group": "P-1", "share_of_atoms": 0.333, "formation_energy_eV_per_atom": -0.635, "structure_is_from": "the Materials Project"}, {"formula": "Na3P", "space_group": "P6_3/mmc", "share_of_atoms": 0.222, "formation_energy_eV_per_atom": -0.464, "structure_is_from": "the Materials Project"}], "energy_above_that_mixture_meV_per_atom": -66}, "measured": ["Measured on NaK2AlP2 (phase not stated): density 2.1 g/cm³ (orthorhombic, X-ray density)."], "notes_on_the_results": {"notes": ["Through its 4 P, Na shares edges with 2 Na and 2 Al, and corners with 4 Al. Through its 4 P, Al shares edges with 2 Na and 2 Al, and corners with 4 Na. That count leaves out K.", "The relaxed crystal is itself among the listed phases, one from the Materials Project, and the Materials Project or the COD lists a sample in its space group.", "No moments survive from a start with parallel spins.", "The band gap is indirect, from a point near k = (0.5, 0, 0) to a point near k = (0, 1, 0.34). The least direct gap lies at a point near k = (0, 1, 0.4). Here k is in the reciprocal axes of the conventional cell."]}, "run_times": {"relaxation_and_ground_state": ["r²SCAN+rVV10 single point, 2 runs (12 atoms): 12 s (32 k-points, spin-polarised) and 14 s (128 k-points) on 4 vCPUs (AMD EPYC).", "r²SCAN+rVV10 relaxation (12 atoms, 32 k-points, 5 steps): 11 s on 4 vCPUs (Intel Xeon).", "r²SCAN+rVV10 single point with band energies (12 atoms, 32 k-points, bands at 60 k-points): 8 s on 16 vCPUs (AMD EPYC).", "r²SCAN+rVV10 single point with band energies, 2 runs (12 atoms, 32 k-points): 6 s (bands at 7 k-points) and 7 s (bands at 19 k-points) on 4 vCPUs (AMD EPYC).", "Together these used 5.5 vCPU-minutes."]}}